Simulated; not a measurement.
{"material": "amorphous In₀.₆Si₀.₄O₁.₄₆N₀.₁₆ on 4H-SiC", "family": "amorphous insulators on GaN and silicon carbide", "design": {"channel": "4H-SiC", "host": "In", "guest": "Si", "share": 0.4, "nitrogen": 0.1}, "what": "one cell of amorphous In₀.₆Si₀.₄O₁.₄₆N₀.₁₆", "formula": "In27N7O66Si18", "method": "Quenched from the melt with the learned potential PET-MAD, which also gave the vibrations, and relaxed with its cell in r²SCAN (our DFT code). The gap with vibrations is from one snapshot, so its difference from the gap at rest is noisy. A gap is at Γ. It passes over one filled level for every 20 anions, and up to as many empty ones that are spread over fewer than ten atoms. The optical permittivity is from r²SCAN in VASP.", "check_against_measurements": {"summary": "Barriers for holes were compared with 18 photoemission values from three groups, mostly of simple oxides on GaN. A change of insulator within one group's values was 0.63 eV off, against 1.03 eV for predicting no change, but among the metal oxides alone it was hardly better than predicting no change. Barriers for electrons failed the same check (1.6 eV off, no better than no change), and oxynitrides, the interface's own dipole and the other properties are unchecked.", "properties": {"barrier for holes": {"bar": "missed, with an error in a change of 0.63 eV, where 0.5 was allowed and predicting no change gives 1.03", "least_change_taken_as_resolved": "0.65 eV"}}, "failed": {"barrier for electrons": "an error in a change of 1.63 eV, against a bar of 0.50 and 1.60 for predicting no change"}}, "caveats": ["By our own rule, a cell is partly crystallised if its cations' strongest Bragg peak is over half a perfect crystal's. Glassy ones have 0.15 to 0.4 of it, and some lie between.", "The hybrid's gaps of these glasses can miss those of real films by about 2 eV either way. Silica's is 9.9 eV against a measured 8.9 (Afanas'ev and Stesmans, 2000), and MgO's barriers on GaN are 2.3 eV for holes and 0.1 for electrons, against a measured 1.2 and 2.8 (Supardan and colleagues, 2019)."], "caution": "Some of these results are doubtful; see the notes after them.", "quench_ps": 14.1, "partly_crystallised": false, "density_g_cm3": 4.855, "optical_permittivity_zz": 3.451, "gap_ev": {"r2scan": 1.999, "hse06": 2.991, "dielectric_dependent_pbe0": 4.117, "dielectric_dependent_pbe0_with_vibrations": 4.083}, "cations": {"In": {"anions_around": 5.074, "median_bond_angstrom": 2.159}, "Si": {"anions_around": 4.0, "median_bond_angstrom": 1.638}}, "largest_force_left_ev_angstrom": 0.024, "structure_from_learned_potential": {"lattice_angstrom": [[11.777, 0.0, 0.0], [0.0, 11.777, 0.0], [0.0, 0.0, 11.777]], "sites_fractional": [["O", 0.6834, 0.1856, 0.6158], ["Si", 0.2166, 0.8849, 0.5441], ["O", 0.4364, 0.6149, 0.517], ["O", 0.997, 0.4285, 0.9265], ["O", 0.1186, 0.0217, 0.0533], ["N", 0.5074, 0.4147, 0.4239], ["In", 0.2744, 0.0478, 0.7269], ["In", 0.226, 0.6995, 0.3821], ["Si", 0.404, 0.3765, 0.3299], ["O", 0.0962, 0.2561, 0.2858], ["O", 0.2116, 0.6033, 0.5321], ["In", 0.7069, 0.7382, 0.878], ["In", 0.8482, 0.5179, 0.9662], ["O", 0.8327, 0.1426, 0.0342], ["In", 0.8664, 0.1528, 0.6117], ["In", 0.443, 0.8203, 0.6267], ["In", 0.2292, 0.7599, 0.8262], ["In", 0.7181, 0.192, 0.1608], ["In", 0.3291, 0.1257, 0.4229], ["O", 0.1772, 0.2161, 0.4807], ["O", 0.33, 0.6636, 0.2542], ["O", 0.2023, 0.3468, 0.8971], ["In", 0.8839, 0.4026, 0.4268], ["O", 0.6226, 0.881, 0.9229], ["In", 0.9818, 0.1205, 0.9328], ["O", 0.8777, 0.2373, 0.7705], ["O", 0.9896, 0.8142, 0.1748], ["In", 0.1715, 0.1507, 0.1641], ["Si", 0.8529, 0.0837, 0.3563], ["O", 0.1153, 0.1512, 0.8133], ["O", 0.0524, 0.4576, 0.44], ["O", 0.1702, 0.4323, 0.0952], ["Si", 0.8384, 0.4962, 0.2091], ["O", 0.689, 0.7025, 0.7048], ["Si", 0.9049, 0.9231, 0.7516], ["In", 0.3493, 0.3792, 0.0469], ["O", 0.4595, 0.0916, 0.9709], ["O", 0.1158, 0.833, 0.4616], ["O", 0.5398, 0.6124, 0.3159], ["O", 0.6426, 0.1709, 0.887], ["Si", 0.9815, 0.6991, 0.2445], ["In", 0.6144, 0.0387, 0.5215], ["N", 0.5827, 0.4024, 0.6922], ["O", 0.2767, 0.42, 0.371], ["O", 0.586, 0.0167, 0.3501], ["N", 0.8813, 0.687, 0.9077], ["N", 0.9668, 0.7987, 0.7128], ["O", 0.7951, 0.7842, 0.5238], ["O", 0.0997, 0.6442, 0.8246], ["In", 0.4364, 0.4275, 0.7853], ["Si", 0.4608, 0.6352, 0.9602], ["O", 0.4185, 0.4562, 0.2078], ["O", 0.414, 0.2434, 0.3124], ["O", 0.6668, 0.8156, 0.2622], ["O", 0.926, 0.5779, 0.695], ["O", 0.7674, 0.9088, 0.7167], ["N", 0.6241, 0.026, 0.1368], ["O", 0.8194, 0.4034, 0.5888], ["Si", 0.181, 0.2674, 0.7815], ["In", 0.9422, 0.4037, 0.7342], ["Si", 0.6669, 0.9532, 0.2576], ["O", 0.8052, 0.9883, 0.2701], ["Si", 0.329, 0.5915, 0.6016], ["O", 0.3907, 0.7472, 0.9182], ["O", 0.8992, 0.615, 0.1655], ["In", 0.4344, 0.0798, 0.1596], ["O", 0.8022, 0.0508, 0.4805], ["O", 0.2994, 0.2274, 0.7256], ["O", 0.7724, 0.5212, 0.3277], ["O", 0.3188, 0.2194, 0.1013], ["O", 0.3383, 0.9338, 0.0743], ["O", 0.7793, 0.4498, 0.8197], ["O", 0.7667, 0.4506, 0.1023], ["O", 0.9596, 0.0209, 0.6751], ["O", 0.1531, 0.809, 0.9926], ["In", 0.7154, 0.5307, 0.6616], ["In", 0.5481, 0.2962, 0.5505], ["In", 0.1159, 0.4433, 0.2708], ["Si", 0.7096, 0.8176, 0.6271], ["N", 0.9012, 0.9545, 0.8981], ["O", 0.4653, 0.1431, 0.5343], ["In", 0.1853, 0.3967, 0.5347], ["Si", 0.9725, 0.6742, 0.7835], ["O", 0.2881, 0.0533, 0.2692], ["In", 0.4473, 0.9232, 0.9174], ["O", 0.5694, 0.2546, 0.0888], ["In", 0.9683, 0.7733, 0.535], ["O", 0.4568, 0.3099, 0.9133], ["O", 0.5813, 0.6181, 0.8985], ["O", 0.205, 0.8607, 0.6779], ["In", 0.734, 0.7015, 0.3714], ["Si", 0.2162, 0.933, 0.0109], ["O", 0.485, 0.6386, 0.0961], ["In", 0.7252, 0.0151, 0.9743], ["O", 0.8034, 0.2086, 0.3136], ["N", 0.5948, 0.8683, 0.5651], ["Si", 0.5362, 0.5526, 0.4425], ["O", 0.3825, 0.5211, 0.9327], ["O", 0.6539, 0.5931, 0.4996], ["O", 0.3545, 0.6797, 0.7042], ["O", 0.3244, 0.4602, 0.647], ["Si", 0.4415, 0.5999, 0.2185], ["O", 0.9377, 0.4097, 0.2467], ["O", 0.2536, 0.9517, 0.8774], ["O", 0.1084, 0.3502, 0.6936], ["In", 0.703, 0.2877, 0.7728], ["O", 0.9616, 0.2497, 0.4904], ["Si", 0.5329, 0.2064, 0.9643], ["In", 0.9753, 0.8234, 0.0042], ["O", 0.9947, 0.0805, 0.365], ["O", 0.1005, 0.6318, 0.2708], ["O", 0.2442, 0.0195, 0.546], ["Si", 0.0605, 0.1977, 0.4067], ["O", 0.9192, 0.7125, 0.3679], ["O", 0.0596, 0.2444, 0.0409], ["O", 0.4274, 0.9541, 0.7409], ["O", 0.3252, 0.819, 0.4875], ["Si", 0.0999, 0.3666, 0.9938]]}, "structure_after_r2scan": {"lattice_angstrom": [[11.646, 0.077, -0.18], [0.077, 11.853, 0.071], [-0.18, 0.071, 11.796]], "sites_fractional": [["O", 0.6867, 0.1866, 0.6192], ["Si", 0.2122, 0.8885, 0.5385], ["O", 0.436, 0.6153, 0.5208], ["O", 0.0001, 0.4321, 0.9286], ["O", 0.1203, 0.0189, 0.0523], ["N", 0.5076, 0.4168, 0.4288], ["In", 0.2661, 0.0458, 0.7255], ["In", 0.2242, 0.7025, 0.379], ["Si", 0.4007, 0.3826, 0.3345], ["O", 0.0968, 0.2547, 0.2833], ["O", 0.208, 0.6112, 0.5307], ["In", 0.7089, 0.7404, 0.8761], ["In", 0.8488, 0.5199, 0.9702], ["O", 0.8347, 0.1421, 0.0311], ["In", 0.8698, 0.1585, 0.6119], ["In", 0.4411, 0.8239, 0.6269], ["In", 0.2281, 0.7614, 0.8241], ["In", 0.7195, 0.1913, 0.1537], ["In", 0.329, 0.1279, 0.4207], ["O", 0.1794, 0.2211, 0.4806], ["O", 0.328, 0.6704, 0.2512], ["O", 0.2046, 0.344, 0.8979], ["In", 0.8836, 0.4091, 0.4328], ["O", 0.6244, 0.8815, 0.92], ["In", 0.98, 0.1216, 0.9256], ["O", 0.8848, 0.235, 0.7769], ["O", 0.9806, 0.8111, 0.175], ["In", 0.173, 0.15, 0.1615], ["Si", 0.8546, 0.0823, 0.3568], ["O", 0.1208, 0.1492, 0.8142], ["O", 0.0525, 0.46, 0.4419], ["O", 0.1749, 0.4255, 0.0983], ["Si", 0.8323, 0.4938, 0.2098], ["O", 0.6852, 0.7038, 0.7041], ["Si", 0.9041, 0.923, 0.7506], ["In", 0.3585, 0.3739, 0.0512], ["O", 0.4566, 0.0889, 0.9657], ["O", 0.1086, 0.8363, 0.4574], ["O", 0.5377, 0.6159, 0.3223], ["O", 0.64, 0.1686, 0.8846], ["Si", 0.9754, 0.6959, 0.2446], ["In", 0.6179, 0.0392, 0.5161], ["N", 0.5841, 0.4031, 0.6954], ["O", 0.2744, 0.4295, 0.3751], ["O", 0.5863, 0.0158, 0.3433], ["N", 0.8845, 0.6861, 0.9081], ["N", 0.9675, 0.7988, 0.7141], ["O", 0.793, 0.7822, 0.5232], ["O", 0.1036, 0.6417, 0.8232], ["In", 0.4419, 0.4356, 0.7895], ["Si", 0.4661, 0.6348, 0.9648], ["O", 0.4167, 0.4613, 0.2123], ["O", 0.4046, 0.2515, 0.3141], ["O", 0.6676, 0.8154, 0.2574], ["O", 0.922, 0.5794, 0.6976], ["O", 0.766, 0.9084, 0.7116], ["N", 0.6275, 0.0256, 0.1316], ["O", 0.8219, 0.4011, 0.5943], ["Si", 0.1851, 0.2654, 0.7826], ["In", 0.9455, 0.4054, 0.7421], ["Si", 0.6694, 0.9523, 0.2542], ["O", 0.8085, 0.9836, 0.2746], ["Si", 0.3268, 0.5958, 0.6025], ["O", 0.3937, 0.7455, 0.9188], ["O", 0.8916, 0.6122, 0.1659], ["In", 0.4377, 0.0731, 0.1569], ["O", 0.8042, 0.0541, 0.4811], ["O", 0.2997, 0.2241, 0.7218], ["O", 0.7665, 0.5198, 0.3264], ["O", 0.322, 0.214, 0.0983], ["O", 0.343, 0.9304, 0.0741], ["O", 0.7819, 0.4475, 0.824], ["O", 0.7629, 0.4478, 0.1003], ["O", 0.9594, 0.0219, 0.6777], ["O", 0.1545, 0.8057, 0.9957], ["In", 0.717, 0.5303, 0.6667], ["In", 0.5475, 0.2964, 0.556], ["In", 0.1143, 0.4423, 0.2717], ["Si", 0.707, 0.8167, 0.6239], ["N", 0.9007, 0.9542, 0.896], ["O", 0.4697, 0.1438, 0.5302], ["In", 0.1866, 0.3966, 0.5387], ["Si", 0.9728, 0.6742, 0.7853], ["O", 0.2928, 0.0527, 0.2677], ["In", 0.4474, 0.9211, 0.9166], ["O", 0.566, 0.2548, 0.082], ["In", 0.9686, 0.7706, 0.5364], ["O", 0.4492, 0.306, 0.9062], ["O", 0.5882, 0.6177, 0.9059], ["O", 0.2017, 0.8638, 0.6727], ["In", 0.7292, 0.6994, 0.3715], ["Si", 0.217, 0.929, 0.0113], ["O", 0.4897, 0.6392, 0.1011], ["In", 0.7273, 0.014, 0.9716], ["O", 0.803, 0.204, 0.3082], ["N", 0.5903, 0.8702, 0.5596], ["Si", 0.5355, 0.5534, 0.4481], ["O", 0.39, 0.5199, 0.9387], ["O", 0.6573, 0.5909, 0.5032], ["O", 0.3546, 0.6829, 0.7045], ["O", 0.3225, 0.4655, 0.6506], ["Si", 0.4397, 0.6035, 0.2205], ["O", 0.9348, 0.409, 0.2509], ["O", 0.2499, 0.9452, 0.8765], ["O", 0.1082, 0.349, 0.6947], ["In", 0.7071, 0.2861, 0.777], ["O", 0.9606, 0.2513, 0.4862], ["Si", 0.5283, 0.203, 0.958], ["In", 0.9761, 0.8226, 0.0041], ["O", 0.9981, 0.081, 0.3683], ["O", 0.0979, 0.6293, 0.2685], ["O", 0.2414, 0.0216, 0.5406], ["Si", 0.0608, 0.2, 0.405], ["O", 0.9167, 0.7062, 0.3685], ["O", 0.0607, 0.2425, 0.0365], ["O", 0.4235, 0.9541, 0.7407], ["O", 0.3218, 0.8221, 0.4847], ["Si", 0.1044, 0.3641, 0.9941]]}, "notes_on_the_results": {"known_limit": "Against 12 measured cases on GaN and SiC, ten of this method's conduction edges were within about 0.8 eV, as often high as low. MgO's was about 3 eV too low, and that of an oxide of Al and Ti 1.5 eV too high. So a change in the barrier for electrons between insulators was no better than predicting none. "}, "run_times": ["r²SCAN and HSE06 on the channel's crystal in our DFT code (8 atoms): 8 s on 16 vCPUs (Intel Xeon).", "melt, quench and vibrations of the glass with PET-MAD, 6 runs (118 atoms): 2,722 to 3,165 s each on 4 vCPUs (AMD EPYC).", "r²SCAN relaxation of the glass in our DFT code, 6 runs (118 atoms): 154 to 590 s each on 16 vCPUs (AMD EPYC, Intel Xeon).", "levels of the glass in our DFT code, once with HSE06 and twice with dielectric-dependent PBE0, 6 runs (118 atoms): 252 to 727 s each on 16 vCPUs (AMD EPYC).", "melt and quench of the insulator on the channel with PET-MAD, 10 runs (292 atoms): 660 to 3,371 s each on 16 vCPUs (AMD EPYC, Intel Xeon).", "r²SCAN relaxation of the stack in our DFT code, 10 runs (388 atoms): 188 to 518 s each on 16 vCPUs (AMD EPYC, Intel Xeon)."]}